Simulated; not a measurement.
{"formula": "Li2PbGeS4", "space_group": "I-42m", "property": "relaxed structure and ground state", "method": {"name": "rev-vdW-DF2", "program": "VASP 6.6.1", "in_general": "The crystal is relaxed with density functional theory in VASP, a plane-wave PAW code, using rev-vdW-DF2, a nonlocal van der Waals functional, with spin. DFT starts from a learned potential's guess (PET-MAD or PET-OMat) where that lies near the starting structure, and from the starting structure too where the guess goes far. A few collinear magnetic orders are tried wherever a moment survives, and the relaxation keeps the starting symmetry unless such an order lowers it. All this is at 0 K, for perfectly ordered crystals, without zero-point energy, spin–orbit coupling or a Hubbard U. VASP gives the energies, forces and stresses, and our own optimiser moves the atoms and the cell, with the stress corrected for the finite cutoff.", "caveats": ["Spin–orbit coupling, which is left out, may narrow this gap. In our tests on 186 insulators with lead, pooled over methods from PBE and r²SCAN to hybrids and G₀W₀, it took 0.3 eV off the gap in the median, and up to 1.4."]}, "values": {"volume_Å3_per_atom": 20.83, "density_g_per_cm3": 4.2, "formation_energy_eV_per_atom": -0.88, "band_gap_eV": 2.17, "least_direct_gap_eV": 2.26, "magnetic_order": "none"}, "structure": {"cell": {"a": 6.524, "c": 7.832}, "sites": [["Li", "4d", 0, 0.5, 0.25], ["Pb", "2a", 0, 0, 0], ["Ge", "2b", 0, 0, 0.5], ["S", "8i", 0.1987, 0.1987, 0.3367]], "relaxed_in": "rev-vdW-DF2", "starting_structure": "a measured one from the Crystallography Open Database", "before_relaxation": {"space_group": "I-42m", "cell": {"a": 6.522, "c": 7.76}, "sites": [["Li", "4d", 0, 0.5, 0.25], ["Pb", "2a", 0, 0, 0], ["Ge", "2b", 0, 0, 0.5], ["S", "8i", 0.197, 0.197, 0.3376]]}}, "measured": ["Measured at an unlisted temperature: a = 6.522 Å and c = 7.760 Å (Aitken et al., Chemistry of Materials, 2001; COD 4002652). The relaxed volume is 1.0% larger. In the measured cell, the relaxed fractional coordinates put every atom within 0.02 Å of its measured place."], "notes_on_the_results": {"notes": ["Relaxed Li₂PbGeS₄: space group I-42m, 8 atoms in the primitive cell, 20.83 Å³ per atom, 4.20 g/cm³", "Neighbours: Li has 4 S at 2.45 Å [LiS₄, with angles of 94 and 148°]. Pb has 8 S (4 at 3.06 and 4 at 3.21 Å) [PbS₈ triangular dodecahedron]. Ge has 4 S at 2.24 Å [GeS₄ tetrahedron]. S has 1 Ge at 2.24 Å, 2 Li at 2.45 Å and 2 Pb at 3.06 and 3.21 Å. The shortest Li–Pb distance is 3.80 Å, Li–Ge 3.80 Å, Li–Li 3.92 Å and Pb–Ge 3.92 Å.", "Formation energy: −0.880 eV per atom, from bcc Li (space group Im-3m), fcc Pb (space group Fm-3m), Ge (space group Fd-3m) and orthorhombic S₈ (space group Fddd).", "Magnetism: no moments survive from a start with parallel spins.", "Band gap (rev-vdW-DF2): 2.17 eV, indirect, from the zone-boundary point k = (0.5, 0, 0.5) to a point near k = (0.29, 0.29, 0.57). The least direct gap is 2.26 eV, at a point near k = (0.69, 0, 0.17). Spin–orbit coupling, which is left out, may narrow this gap. In our tests on 186 insulators with lead, pooled over methods from PBE and r²SCAN to hybrids and G₀W₀, it took 0.3 eV off the gap in the median, and up to 1.4. Here k is in the reciprocal axes of the conventional cell."]}, "run_times": {"this_calculation": ["The learned potential PET-MAD, first guess at the structure, which DFT may not use (8 atoms): 10 s on 4 vCPUs (Intel Xeon).", "VASP, rev-vdW-DF2 single point (8 atoms, 3×3×3 k-mesh, spin-polarised, light settings): 28 s on 16 vCPUs (Intel Xeon).", "The learned potential PET-OMat, finite-difference Hessian to precondition DFT's relaxation, 2 runs (8 atoms): 11 s each on 4 vCPUs (AMD EPYC).", "VASP, rev-vdW-DF2 relaxation, 2 runs (8 atoms): 70 s (3×3×3 k-mesh, 4 steps) and 95 s (5×5×5 k-mesh, 3 steps) on 16 vCPUs.", "VASP, rev-vdW-DF2 single point with band energies (8 atoms, 75 k-points, bands at 135 k-points): 77 s on 16 vCPUs (Intel Xeon).", "Together these used 74 vCPU-minutes."]}}